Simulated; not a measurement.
{"formula": "La3Ge4", "space_group": "Immm", "property": "electric field gradients and quadrupole couplings", "method": {"name": "r²SCAN", "program": "dft", "known_error": "In our tests on 74 crystals, 83 quadrupole couplings of various elements lay typically 10% from the measured ones, and within 25% four times in five, though small ones can be far off."}, "notes": ["The gradients are for atoms at rest. Vzz is the tensor's principal value of largest size. A coupling is the size of eQVzz/h, for the isotope's tabulated quadrupole moment Q (Stone, IAEA, INDC(NDS)-0833, 2021). A site's number counts its element's sites in the structure's order."], "caution": "Some of these results are doubtful; see the notes after them.", "values": {"sites": {"La1": {"Vzz_1e21_V_per_m2": -3.6, "asymmetry": 0.98, "isotope": "139La", "quadrupole_coupling_size_MHz": 17.9, "highest_NQR_line_MHz": 3.44}, "La2": {"Vzz_1e21_V_per_m2": 4.51, "asymmetry": 0.24, "Vzz_axis": "along c (towards a neighbouring Ge)", "isotope": "139La", "quadrupole_coupling_size_MHz": 22.5, "highest_NQR_line_MHz": 4.79}, "Ge1": {"Vzz_1e21_V_per_m2": -13.0, "asymmetry": 0.13, "isotope": "73Ge", "quadrupole_coupling_size_MHz": 61.8, "highest_NQR_line_MHz": 10.3}, "Ge2": {"Vzz_1e21_V_per_m2": -12.7, "asymmetry": 0.21, "isotope": "73Ge", "quadrupole_coupling_size_MHz": 60.3, "highest_NQR_line_MHz": 10.0}}}, "structure": {"cell": {"a": 4.137, "b": 4.624, "c": 18.79}, "sites": [["La", "2a", 0, 0, 0], ["La", "4j", 0.5, 0, 0.1801], ["Ge", "4i", 0, 0, 0.4335], ["Ge", "4j", 0.5, 0, 0.3488]], "relaxed_in": "r²SCAN", "starting_structure": "a calculated one from the Alexandria database"}, "ground_state": {"method": "r²SCAN", "program": "dft", "energy_above_hull_meV_per_atom": 41, "magnetic_order": "none"}, "notes_on_the_results": {"notes": ["At Ge1 and Ge2, a coarser mesh of k-points may change the gradient by up to a quarter, or by 0.04 × 10²¹ V/m² where it is small.", "Where the asymmetry is near 1, Vzz's sign and axis say little.", "The remaining notes are on the crystal's structure and ground state.", "Another structure of this formula, one built by analogy with a form of Tb₃Ge₄, in space group Cmcm, lies 12 meV per atom below the crystal."]}, "run_times": {"this_property": ["r²SCAN single point with electric field gradients, 2 runs (7 atoms): 20 s (1,125 k-points) and 22 s (2,352 k-points) on 16 vCPUs (Intel Xeon)."]}}